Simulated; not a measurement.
{"formula": "Ag3UCl2F6", "space_group": "C2/m", "property": "band gap", "method": {"name": "HSE06, without phonons or spin–orbit coupling", "program": "dft", "known_error": "We have no test on such magnets, and in our tests on four magnetic dioxides of actinides HSE06 missed the measured gap by 0.3 eV on average."}, "notes": ["Spin–orbit coupling, which is left out, splits a partly filled f shell, and may change this gap markedly.", "The remaining notes are on the crystal's structure and ground state.", "The ground state's moments on uranium are the spins alone, without the orbital moments that spin–orbit coupling brings. The real moments on uranium, and their order, may be quite different, or they may vanish.", "r²SCAN+U can choose the wrong magnetic order, or give one to a crystal that really has none."], "caution": "The crystal's structure or ground state is in some doubt; see the notes after the results.", "values": {"band_gap_eV": 2.96, "gap_type": "direct", "valence_top_at": "Γ", "conduction_bottom_at": "Γ", "least_direct_gap_eV": 2.96, "band_gap_with_spin_orbit_eV": null, "sizes_of_the_largest_moments_within_atomic_spheres_μB": {"U": 0.86}}, "structure": {"cell": {"a": 13.746, "b": 7.246, "c": 4.757, "beta": 93.03}, "sites": [["Ag", "2a", 0, 0, 0], ["Ag", "4f", 0.25, 0.25, 0.5], ["U", "2d", 0, 0.5, 0.5], ["Cl", "4i", 0.1751, 0, 0.2152], ["F", "4i", 0.3769, 0, 0.7358], ["F", "8j", 0.0639, 0.2916, 0.7489]], "relaxed_in": "r²SCAN+U (U = 1 eV on uranium)", "starting_structure": "a calculated one from the Alexandria database"}, "ground_state": {"method": "r²SCAN+U", "program": "dft", "energy_above_hull_meV_per_atom": 38, "band_gap_eV": 1.91, "band_gap_with_spin_orbit_eV": 1.68, "magnetic_order": "ferromagnetic", "kind_of_order_is_decided_in_this_method": false}, "notes_on_the_results": {"notes": ["Both edges belong to the majority spin.", "HSE06 with spin–orbit coupling isn't set up here for magnets. The change that the coupling makes in r²SCAN+U would leave a gap of 2.72 eV, but what it does to this partly filled shell there needn't hold in HSE06.", "The remaining notes are on the crystal's structure and ground state.", "The magnetic order is undecided, since the lowest states are too close to rank with confidence."]}, "run_times": {"this_property": ["HSE06 single point with band energies, 2 runs (12 atoms, 36 k-points, bands at 6 k-points, spin-polarised): 1.7 to 2.5 min each on 16 vCPUs.", "PBEsol+U single point, 2 runs (12 atoms, 12 k-points, spin-polarised): 14 to 20 s each on 4 vCPUs (Intel Xeon).", "PBEsol+U search for the lowest filling of the orbitals (12 atoms, 12 k-points, spin-polarised, light settings): 2.2 min on 4 vCPUs (Intel Xeon).", "Together these used 79 vCPU-minutes."]}}